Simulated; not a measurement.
{"formula": "Ba3Ga2TiO8", "space_group": "P-3m1", "property": "refractive index and optical absorption", "method": {"name": "r²SCAN by independent particles, moved to HSE06's gap, without excitons, local fields, phonons or spin–orbit coupling", "program": "dft", "known_error": "In our tests on 54 crystals with direct gaps over 1.2 eV, it missed the refractive index measured below the gap by 3% on average, while Abbe numbers were about a quarter too high, and absorption near the edge was often only half the measured."}, "notes": ["The onsets share the error of HSE06's gap. In our tests on 35 oxides of early transition metals to which it gave over 4 eV, HSE06's gap was always wider than the measured one, mostly an edge of absorption, by 1.0 eV on average.", "Coordinates of k are in the reciprocal axes of the conventional cell.", "The remaining notes are on the crystal's structure and ground state.", "In a wide-gap oxide of Ti, V, Nb, Ta, Mo or W, the gap in r²SCAN is typically 0 to 15% below the measured edge of absorption, by our tests."], "values": {"refractive_index_at_long_wavelengths": 1.97, "electronic_permittivity": 3.9, "refractive_index_at_589_nm": 2.02, "refractive_index_at_589_nm_by_polarisation": {"across c": 2.0, "along c": 2.06}, "birefringence_at_long_wavelengths": 0.06, "birefringence_at_589_nm": 0.063, "abbe_number": 31, "onset_of_direct_absorption_at_1_per_μm_eV": 4.5, "onset_above_band_gap_eV": 0.22, "onset_of_direct_absorption_at_10_per_μm_eV": 5.01, "direct_absorption_at_589_nm_per_μm": 0, "efficiency_of_an_ideal_solar_cell_0.5_μm_thick_by_direct_absorption_percent": 0.0}, "structure": {"cell": {"a": 5.697, "c": 7.387}, "sites": [["Ba", "1a", 0, 0, 0], ["Ba", "2d", "1/3", "2/3", 0.3363], ["Ga", "2d", "1/3", "2/3", 0.7691], ["Ti", "1b", 0, 0, 0.5], ["O", "2d", "1/3", "2/3", 0.0077], ["O", "6i", 0.1614, 0.8386, 0.6594]], "relaxed_in": "r²SCAN", "starting_structure": "a calculated one from the Alexandria database"}, "ground_state": {"method": "r²SCAN", "program": "dft", "energy_above_hull_meV_per_atom": 67, "magnetic_order": "none"}, "notes_on_the_results": {"notes": ["Every transition is moved up by 1.20 eV, which makes the least direct gap 4.43 eV, as in HSE06. The band gap in HSE06 is 4.29 eV, and without phonons nothing is absorbed between the two.", "The transition across r²SCAN's least direct gap, at a point near k = (0.42, 0.17, 0), is forbidden or nearly so: its Kane energy 2|p|²/m is under 0.01 eV. The first transition at that point whose mean Kane energy is 1 eV or more lies 2.01 eV higher.", "Some polarisation reaches 1 per μm at 4.47 eV, and at 4.58 eV all of them do, a spread of 0.10 eV. By axis, it is first reached at 4.47 eV across c and 4.58 eV along c.", "Up to 11 eV, the mean ε₂, smoothed by 0.1 eV, has 5 peaks, of which the lowest in energy and the most prominent are 3.6 at 6.0 eV, 4.0 at 7.5 eV, 4.2 at 9.0 eV and 4.1 at 9.6 eV."]}, "run_times": {"this_property": ["HSE06 single point with band energies (14 atoms, 36 k-points, bands at 5 k-points): 22 s on 16 vCPUs (AMD EPYC).", "r²SCAN single point with independent-particle optics (14 atoms, 100 k-points, 122 bands, k·p interpolation between the k-points): 42 s on 4 vCPUs (AMD EPYC).", "r²SCAN single point with independent-particle optics (14 atoms, 100 k-points, 1 k-point for the optics, 43 empty bands): 12 s on 4 vCPUs (AMD EPYC).", "Together these used 9.5 vCPU-minutes."]}}